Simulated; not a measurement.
{"formula": "Cs2Cu2ZrTe4", "space_group": "C222", "property": "relaxed structure and formation energy", "method": {"name": "r²SCAN+rVV10", "program": "dft"}, "notes": ["A learned potential took the relaxation's first steps, and DFT finished it. No distortion of lower symmetry was looked for, except any that an order of spins or orbitals brings, so the crystal may be unstable against one.", "The values with spin–orbit coupling rest on a further run, with no atom moved. All the others leave it out.", "The hull is built from a list of measured and predicted phases of these elements, in the same method. Most of those were relaxed by a learned potential and then loosely by DFT, which in a few left the potential's cell as it was.", "In our tests the cohesive energies of 22 transition metals missed by 0.4 eV per atom on average, and a compound carries its elements' errors in proportion.", "A label such as Cu1 counts that element's sites, in the structure's order.", "The formation energy is relative to bcc Cs, fcc Cu, ω-Zr (lower in r²SCAN+rVV10 than its usual form) and trigonal Te.", "r²SCAN+rVV10 puts Cu's and Ag's filled d levels too high, so such a compound's gap is typically 0.6 to 1.1 eV too narrow, and can close."], "values": {"formation_energy_eV_per_atom": -0.909, "energy_above_hull_meV_per_atom": 0, "cohesive_energy_eV_per_atom": 3.78, "band_gap_eV": 1.45, "gap_is_direct": false, "least_direct_gap_eV": 1.78, "density_g_per_cm3": 5.55, "volume_Å3_per_atom": 33.09, "magnetic_order": "none", "formation_energy_with_spin_orbit_eV_per_atom": -0.903, "band_gap_with_spin_orbit_eV": 1.43, "least_direct_gap_with_spin_orbit_eV": 1.73, "dimensions_of_bonding": 3, "is_polar": false, "nearest_neighbours_Å": {"Cu–Te": 2.66, "Zr–Te": 2.73, "Cs–Te": 3.85}, "neighbours": {"Cs": "8 Te (2 at 3.85, 2 at 3.86 and 4 at 3.94 Å) [CsTe₈ cube]", "Cu1": "4 Te at 2.66 Å and 2 Zr at 3.12 Å [CuTe₄ tetrahedron, angles 105 to 112°]", "Cu2": "4 Te at 2.66 Å and 2 Zr at 3.12 Å [CuTe₄ tetrahedron, angles 105 to 112°]", "Zr": "4 Te at 2.73 Å and 4 Cu at 3.12 Å [ZrTe₄ tetrahedron, angles 107 to 114°]", "Te": "2 Cu at 2.66 Å, 1 Zr at 2.73 Å and 4 Cs (1 at 3.85, 1 at 3.86 and 2 at 3.94 Å)"}, "lowest_mixture_of_other_formulas": [{"formula": "CsCuZrTe3", "space_group": "Pnma", "share_of_atoms": 0.667, "formation_energy_eV_per_atom": -0.979, "structure_is_from": "OQMD"}, {"formula": "CsCuTe", "space_group": "C2/m", "share_of_atoms": 0.333, "formation_energy_eV_per_atom": -0.738, "structure_is_from": "OQMD"}], "energy_above_that_mixture_meV_per_atom": -10}, "structure": {"cell": {"a": 6.232, "b": 15.326, "c": 6.235}, "sites": [["Cs", "4k", 0.25, 0.25, 0.2493], ["Cu", "2a", 0, 0, 0], ["Cu", "2c", 0.5, 0, 0.5], ["Zr", "2b", 0, 0.5, 0], ["Te", "8l", 0.2406, 0.0973, 0.7407]], "relaxed_in": "r²SCAN+rVV10", "before_relaxation": {"source": "a calculated one, made by putting other elements into a structure from the Materials Project or the Crystallography Open Database and relaxing it with the learned potential PET-OMat", "space_group": "C222", "cell": {"a": 6.351, "b": 15.493, "c": 6.353}, "sites": [["Cs", "4k", 0.25, 0.25, 0.2497], ["Cu", "2a", 0, 0, 0], ["Cu", "2c", 0.5, 0, 0.5], ["Zr", "2b", 0, 0.5, 0], ["Te", "8l", 0.2438, 0.0963, 0.7439]]}}, "notes_on_the_results": {"notes": ["Through its 4 Te, each Cu shares edges with 2 Zr, and corners with 4 Cu (Cu–Te–Cu 112°). Through its 4 Te, Zr shares edges with 4 Cu. That count leaves out Cs.", "Another structure of this formula, one from our own calculations in space group P4_2/mcm, lies 2 meV per atom above the crystal, which counts as a tie, and has nearly the same volume.", "No moments survive from a start with parallel spins.", "The band gap is indirect, from the zone-boundary point k = (0, 0, 0.5) to the zone-boundary point k = (0, 1, 0). The least direct gap lies at the zone-boundary point k = (0, 1, 0). Here k is in the reciprocal axes of the conventional cell."], "on_the_method": {"known_error": "On compounds with a large volume per atom in our tests, it missed measured formation enthalpies by 0.06 eV per atom and volumes by 1.7% on average. Its competing phases and elements may have used any of our builds. Put on one zero, their energies agreed within 0.13 meV per atom in nine of ten, but about one magnetic run in fifty ended in another state."}}, "run_times": {"relaxation_and_ground_state": ["The learned potential PET-MAD, first guess at the structure, which DFT may not use (9 atoms): 11 s on 4 vCPUs (Intel Xeon).", "r²SCAN+rVV10 single point, 3 runs (9 atoms): from 10 s (24 k-points) to 33 s (144 k-points) on 4 vCPUs (Intel Xeon), summing to 60 s.", "r²SCAN+rVV10 relaxation (9 atoms, 36 k-points, 4 steps): 22 s on 4 vCPUs (Intel Xeon).", "r²SCAN+rVV10 single point with band energies (9 atoms, 36 k-points, bands at 64 k-points): 11 s on 16 vCPUs (AMD EPYC).", "r²SCAN+rVV10 single point with band energies (9 atoms, 36 k-points, bands at 15 k-points): 16 s on 4 vCPUs (Intel Xeon).", "r²SCAN+rVV10+SOC single point with band energies (9 atoms, 24 k-points, bands at 11 k-points): 17 s on 16 vCPUs (Intel Xeon).", "Together these used 15 vCPU-minutes."]}}